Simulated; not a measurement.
{"film": "amorphous In–Ga–Zn oxide (In:Ga:Zn = 5:1:6)", "defect": "one Cl in place of an O", "series": "Cl atoms in place of O in amorphous In–Ga–Zn oxide (In:Ga:Zn = 5:1:6), from site to site", "method": "Plane-wave PAW DFT in our DFT code, at the one k-point (¼, ¼, ¼) and at the film's own fixed lattice. r²SCAN found the structures, with the middle of a smooth cutoff at 330 eV in the searches and then at 540 eV. HSE06, DD-PBE0 and HISS are single points at those structures, at 510 eV. DD-PBE0 has 1/ε∞ = 0.256 of exact exchange, by the film's calculated ε∞, and HISS is a double range-separated hybrid. An even number of electrons was relaxed without spin, and then tested for a lower magnetic state in r²SCAN, but not in the hybrids. \"HSE06, relaxed\" is no single point, but has each structure converged again in HSE06. At each charge DFT relaxed starting structures about the site. Where a first round of those gave a form of the wanted sort, with an even number of electrons, a learned potential proposed more. The lowest form of that sort was taken, which needn't be the lowest in the cell. Where hops were searched, it then settled, step by step, into any lower minimum that it reaches with its charge kept, either over less than 0.2 eV or, if that minimum is no hop away, by a way no higher than its lowest hop. The film wasn't annealed about it. At +1 it's the ion Cl⁻ at the chosen O's site, or within 2.5 Å of it. At −1, r²SCAN searched for a form that traps two further electrons on metals, of which one lies within 4.2 Å of that site or of the ion. Where there is none, or the level (+1/−1) lies over the conduction edge, it's a shallow donor as far as this search shows, and any such trap is at most metastable. Its starts had the ion at or beside its site, so that form and level are for an ion that has had no time to diffuse away. Parting into a neutral vacancy and a distant ion is often lower, and is estimated apart, where both were calculated. That adds the vacancy's formation energy to that of the added ion that is its cell's lowest in r²SCAN, with no interaction or barrier. Charge 0 wasn't searched, since all three traps of one electron that we tested gave it to the band in a larger cell. A formation energy has the Fermi level at the same method's conduction edge, counts Cl from ½Cl₂ and O from ½O₂ at rest, and has Kumagai and Oba's correction for a charge's images. A level (q/q′) is the Fermi level at which those charges' lowest forms tie. Unless they say otherwise, levels are counted from the same method's conduction edge in the perfect cell, with its atoms at rest, so a positive one is in the band. The valence edge is that cell's highest filled level, and a level under it means that the holes would rather be in the band. Two charges' forms may lie at different places, and what is calculated from both then includes the energy of that move. The edges are from a 2×2×2 mesh through Γ. Electrons that spread over more than a quarter of the atoms are the band's, and give no value. Atoms' charges and spins, lengths and harmonic wavenumbers are r²SCAN's, the last with all but the defect's own atoms held. A free energy adds the ideal gases, those atoms' modes and an O₂'s spin states, less the chosen O's three modes for each O of the film that those atoms include or replace, and no other change in the film's vibrations or edges. To see whether the glass itself had relaxed, each of r²SCAN's forms was undone and relaxed, which can miss a gain. A form one hop away wasn't, and may include one. It's the end of a hop that was recorded, and others may end lower. In, Ga and Zn count as bonded to O, F or N within 2.65, 2.35 and 2.5 Å, and to Cl within 0.35 more. Two anions are bonded within 2.1 Å, or 2.3 with Cl. A metal's count of O leaves out an added O₂. Its bond to O is broken or made if it passes that length by 0.15 Å on both sides. Coordinates are in Å from the middle of the defect's anions, or from the O that has most of a lone hole, as are a form's distances to the chosen site and to other forms. The film's change leaves out any atom that is added or taken out, with its bonds.", "film's_making": "The film is modelled by 7 cubic, periodic and stoichiometric cells of 162 atoms, with no surface and no hydrogen of their own. A learned potential cooled each from a melt, at 10 K/ps from 1,900 to 700 K, at no pressure. 1 more of this film's cells was dropped for beginning to crystallise. r²SCAN relaxed the cells to zero pressure, though a cube keeps a shear stress of about 1 GPa, and aged them: it put a vacancy (neutral, and +2) or a proton at each O, or a hydride beside each metal atom, relaxed, undid that and relaxed again, and kept any form that was over 0.04 eV lower with no O–O or metal–metal bond. A wider search can still find lower ones. A sputtered or ALD film isn't made so, and its structure may differ.", "known_errors": "At 30 sites of ten such defects in three compositions, r²SCAN's search was repeated with up to twice the starts and other random shakes. Of their 55 forms, 51 kept their energy within 0.05 eV. The other four differed by 0.3 to 0.5 eV (20 to 35% of r²SCAN's mean gap), two each way, so a search can miss a lower form. The two that fell were among the five traps beside F or Cl, so the level (+1/−1) may well be too high, there by 0.15 eV. In cells four times as large, relaxed again in r²SCAN at the lower cutoff and with no new search, 55 formation energies moved by 0.13 eV, and 39 levels by 0.12 (root mean squares; both about 9% of that gap). Those of charged added O, of two holes and of two trapped electrons moved by up to 0.5. At the same structures, 16 r²SCAN levels differed in VASP by 0.04 eV, and 47 formation energies by 0.08 (root mean squares; 3 and 6% of that gap). At 15 sites this defect's formation energy at +1 was higher there, by 0.13 eV (9%) on average, for a reason that we haven't traced. From each method's conduction edge, 27 two-electron levels of added O, and of N, F or Cl in an O's place, lay on average 0.60 eV higher in r²SCAN than in the RPA with G₀W₀'s edge, and 0.42 higher in HSE06 (20 and 14% of G₀W₀'s gap). DD-PBE0's and HISS's differed from the RPA's by 2 and 4% of it (root mean squares).", "lab_check": "No energy or level of this defect in an amorphous film was compared with a measurement, so those and their trends with composition are unchecked. In crystals, the enthalpies of making ZnCl₂, GaCl₃ and InCl₃ from their metals' oxides and Cl₂, with O₂ given off, were compared with measured ones, at 298 K and with r²SCAN's harmonic modes. HSE06's were 0.06 eV off for each Cl (a root mean square; 25% of these small enthalpies), within our bar of 0.2 eV, r²SCAN's 28%, DD-PBE0's 24% and HISS's 9%. HSE06's changes between metals were off by 12% of the measured changes, within our bar of 50%. None has dispersion, which would lower these open crystals, so errors may cancel there. HSE06's gap of amorphous InGaZnO₄ is 21% under measured ones, and DD-PBE0's and HISS's are 8 to 9% over.", "cell": {"atoms": "In30 Ga6 Zn36 O90", "side_Å": 12.73, "film's_density_g/cm³": 6.14}, "site": "cell 7, site 121 (In2Ga), an O that was chosen at random, apart from its cell's others, though its defect then led to a lower form of the cell", "that_O_in_the_perfect_film": {"its_metals_(and_how_many_O_each_has)": "Ga at 1.82 Å (4 O), In at 2.13 Å (5 O), In at 2.19 Å (5 O)", "Bader_charge_e": -1.29, "electron's_potential_energy_over_the_mean_at_O_eV": 0.09, "atoms_within_3.5_Å_of_it_xyz": "O 0.00 0.00 0.00; Ga 1.17 0.34 -1.35; In 0.43 0.95 1.86; In -2.01 -0.69 -0.50; O -0.89 -2.07 -1.69; O 2.17 -0.19 1.93; O -2.73 1.13 0.30; O 1.01 2.12 -1.82; O -2.14 -1.74 1.34; O 3.01 0.12 -0.81; O -0.01 2.87 1.30; Zn 2.89 -1.38 0.55; O 1.23 -0.51 -3.01"}, "cell's_gap_eV": {"r²SCAN": 0.82, "HSE06": 1.91, "DD-PBE0": 2.66, "HISS": 2.79, "HSE06, relaxed": 1.98}, "calculated_static_permittivity_in_the_correction": 13.6, "charges": [{"charge": "+1", "starting_structures": "21", "it_is": "a chloride ion", "its_anions": [{"atom": "Cl", "its_metals_(and_how_many_O_each_has)": "Ga at 2.28 Å (3 O), In at 2.59 Å (4 O), In at 2.69 Å (5 O)", "Bader_charge_e": -0.63}], "from_the_chosen_site_Å": 0.24, "film's_change": {"furthest_move": "Zn by 0.66 Å", "move_over_0.5_Å": "1 Zn", "bonds_broken": "1 Zn–O", "bonds_made": "2 Zn–O"}, "atoms_within_3.5_Å_xyz": "Cl 0.00 0.00 0.00; Ga 1.45 0.73 -1.60; In 0.51 1.37 2.14; In -2.52 -0.54 -0.76; O -1.11 -1.87 -1.80; O 2.13 0.05 1.94; O -2.33 -1.52 1.18; Zn 2.78 -1.15 0.53; O -2.83 1.32 0.18; O 0.94 2.47 -1.67; O 3.11 0.31 -0.85; O 2.16 -2.35 -1.05; O -0.05 3.12 1.30; O 1.26 -0.22 -3.14; In 0.22 -3.28 -0.94", "its_own_atoms'_wavenumbers_cm⁻¹": [281, 261, 142], "formation_energy_eV": {"r²SCAN": 1.14, "HSE06": 1.39, "DD-PBE0": 1.71, "HISS": 1.81, "HSE06, relaxed": 1.43}, "of_which_the_images'_correction_in_r²SCAN_eV": 0.1, "to_add_for_a_free_energy_eV": {"against": "1 bar of Cl₂ and 0.2 bar of O₂", "100 °C": -0.03}}, {"charge": "−1", "starting_structures": "46, of which 35 shared their charge with a band, or had no bond to hold it", "it_is": "a chloride ion, with two electrons trapped near it", "its_anions": [{"atom": "Cl", "its_metals_(and_how_many_O_each_has)": "Zn at 2.36 Å (3 O), In at 2.64 Å (5 O)", "Bader_charge_e": -0.69}], "trapped_electrons": {"of_the_highest_filled_level": "Ga with 3 O has 25% (and gains 0.78 e), In with 4 O has 10% (and gains 0.34 e)", "closest_of_those_metals": "Ga–In at 2.71 Å, against 3.46 in the perfect film"}, "from_the_chosen_site_Å": 2.06, "film's_change": {"furthest_move": "Ga by 1.23 Å", "move_over_0.5_Å": "1 Ga, 9 O, 6 Zn and 1 In", "bonds_broken": "1 In–O, 1 Ga–O and 7 Zn–O", "bonds_made": "1 In–O, 1 Ga–O and 8 Zn–O"}, "atoms_within_3.5_Å_xyz": "Cl 0.00 0.00 0.00; Zn 2.26 0.22 -0.63; In -0.30 -1.79 -1.92; O 1.64 2.14 1.03; Zn 1.87 0.57 2.16; O -2.97 0.02 0.24; O -1.17 -2.22 1.63; O 1.73 -1.08 -2.19; Zn -2.44 0.79 1.93; Ga -2.63 -1.77 0.56; In -0.19 2.96 1.33; O -1.64 -0.43 -2.78; O -0.93 1.62 2.69; In -2.74 1.16 -1.65; O 3.25 -0.44 0.94; Zn -0.60 -1.26 3.13", "its_own_atoms'_wavenumbers_cm⁻¹": [244, 218, 110], "trapped_electrons'_Kohn–Sham_level_from_the_conduction_edge_eV": {"r²SCAN": -0.21, "HSE06": -0.78, "DD-PBE0": -1.47, "HISS": -1.28, "HSE06, relaxed": -0.89}, "formation_energy_eV": {"r²SCAN": 3.85, "HSE06": 3.86, "DD-PBE0": 3.53, "HISS": 3.81, "HSE06, relaxed": 3.77}, "of_which_the_images'_correction_in_r²SCAN_eV": 0.09, "to_add_for_a_free_energy_eV": {"against": "1 bar of Cl₂ and 0.2 bar of O₂"}}], "between_the_charges'_forms_in_r²SCAN_Å": {"+1 and −1": 1.8}, "levels_from_the_conduction_edge_eV": {"(+1/−1)": {"r²SCAN": 1.36, "HSE06": 1.23, "DD-PBE0": 0.91, "HISS": 1.0, "HSE06, relaxed": 1.17}}, "stablest_of_these_charges_at_the_conduction_edge,_before_any_hop": {"r²SCAN": "+1", "HSE06": "+1", "DD-PBE0": "+1", "HISS": "+1", "HSE06, relaxed": "+1"}, "those_methods_agree_on_it": true, "formation_energy_of_this_site's_bare_vacancy,_before_any_settling_elsewhere,_by_charge_eV": {"+2": {"r²SCAN": 2.31, "HSE06": 2.5, "DD-PBE0": 3.18, "HISS": 3.6, "HSE06, relaxed": 2.56}, "0": {"r²SCAN": 3.58, "HSE06": 3.46, "DD-PBE0": 3.51, "HISS": 4.13, "HSE06, relaxed": 3.43}}, "energy_of_filling_it_from_½Cl₂,_with_electrons_at_the_conduction_edge_eV": {"from charge 0 to +1": {"r²SCAN": -2.44, "HSE06": -2.07, "DD-PBE0": -1.8, "HISS": -2.31, "HSE06, relaxed": -2.0}, "from charge +2 to +1": {"r²SCAN": -1.17, "HSE06": -1.1, "DD-PBE0": -1.46, "HISS": -1.78, "HSE06, relaxed": -1.14}}, "if_it_parts_into_that_vacancy_and_a_distant_ion": {"added_ions_compared_in_this_cell": 1, "formation_energy_of_the_lowest_at_−1_eV": {"r²SCAN": -0.8, "HSE06": -0.66, "DD-PBE0": -1.02, "HISS": -1.23, "HSE06, relaxed": -0.69}, "its_sum_with_the_neutral_vacancy's_eV": {"r²SCAN": 2.78, "HSE06": 2.8, "DD-PBE0": 2.49, "HISS": 2.9, "HSE06, relaxed": 2.74}, "that_sum_over_the_searched_form_at_−1_eV": {"r²SCAN": -1.07, "HSE06": -1.06, "DD-PBE0": -1.04, "HISS": -0.91, "HSE06, relaxed": -1.03}, "level_(+1/−1)_with_that_sum,_from_the_conduction_edge_eV": {"r²SCAN": 0.82, "HSE06": 0.7, "DD-PBE0": 0.39, "HISS": 0.54, "HSE06, relaxed": 0.66}, "note": "The bare vacancy is shallow in r²SCAN, so the band may take its electrons."}, "notes": ["Adding this defect and undoing it lowered the cell by 0.13 eV in r²SCAN, so the search began again from the lower cell, in which the chosen O may have moved, and all values are counted from that.", "At charge −1, a lower form was kept from the search before that. Its film's change may include the difference between the two cells.", "At charge −1 the ion lies 2.1 Å from its site, so that form may be better seen as an added ion near a neutral vacancy.", "At charge −1, in r²SCAN, the highest filled level lies over the conduction edge or within 0.3 eV of it, so in a larger cell the band may take its electrons.", "At charge −1, the film doesn't go back once the defect is undone, but in r²SCAN stays 0.18 eV over where it began.", "In r²SCAN, HSE06, DD-PBE0, HISS and relaxed HSE06 it's a shallow donor here, unless the ion can leave its site behind, and this form at −1 is at most metastable."], "note_on_the_runs": "A run of rough relaxations has up to four, with the time of all and the steps of the longest.", "run_times": ["rough r²SCAN relaxations of a search, in our DFT code, 74 runs (162 atoms): 75 to 3,588 s each on 4 vCPUs (AMD EPYC, Intel Xeon).", "relaxations with a learned potential, and not DFT, 2 runs (162 atoms): 6 to 7 s each on one shared H100.", "r²SCAN relaxation and single point, in our DFT code, 5 runs (162 atoms): 209 to 580 s each on 8 vCPUs (AMD EPYC, Intel Xeon).", "single points in HSE06, DD-PBE0, HISS, with the search for lower states, in our DFT code, 3 runs (162 atoms): 39 to 41 s each on one H100.", "HSE06 relaxation and single point, in our DFT code, 3 runs (162 atoms): 26 to 30 s each on one H100.", "r²SCAN force constants by finite differences, in our DFT code, 3 runs (162 atoms): 416 to 607 s each on 8 vCPUs (Intel Xeon).", "the molecule Cl₂ in each method, with its modes, in our DFT code (2 atoms): 152 s on 8 vCPUs (AMD EPYC).", "the molecule O₂ in each method, in our DFT code (2 atoms): 66 s on one H200.", "rough r²SCAN relaxations of a search, in our DFT code (162 atoms): 50 s on 8 vCPUs (AMD EPYC).", "single points in r²SCAN, HSE06, DD-PBE0, HISS, with the search for lower states, in our DFT code (162 atoms): 137 s on one H100.", "single points in HSE06, with the search for lower states, in our DFT code (162 atoms): 37 s on one H100.", "r²SCAN relaxation and single point, in our DFT code (162 atoms): 15 s on one H200."]}